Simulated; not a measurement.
{"formula": "HfRh4Zn3", "space_group": "P4/mmm", "property": "electric field gradients and quadrupole couplings", "method": {"name": "r²SCAN", "program": "dft", "known_error": "In our tests on 74 crystals, 83 quadrupole couplings of various elements lay typically 10% from the measured ones, and within 25% four times in five, though small ones can be far off."}, "notes": ["The gradients are for atoms at rest. Vzz is the tensor's principal value of largest size. A coupling is the size of eQVzz/h, for the isotope's tabulated quadrupole moment Q (Stone, IAEA, INDC(NDS)-0833, 2021). A site's number counts its element's sites in the structure's order.", "Spin–orbit coupling is left out, which can move the gradients at and beside Hf. In our tests it moved some heavy elements' by next to nothing, and Bi's in Bi₂Se₃ by over half."], "caution": "Some of these results are doubtful; see the notes after them.", "values": {"sites": {"Hf": {"Vzz_1e21_V_per_m2": null}, "Rh": {"Vzz_1e21_V_per_m2": -2.64, "asymmetry": 0.45}, "Zn1": {"Vzz_1e21_V_per_m2": -0.19, "asymmetry": 0.0, "Vzz_axis": "along c", "isotope": "67Zn", "quadrupole_coupling_size_MHz": 0.556, "highest_NQR_line_MHz": 0.167}, "Zn2": {"Vzz_1e21_V_per_m2": 0.52, "asymmetry": 0.0, "Vzz_axis": "along c", "isotope": "67Zn", "quadrupole_coupling_size_MHz": 1.52, "highest_NQR_line_MHz": 0.457}, "Zn3": {"Vzz_1e21_V_per_m2": 0.53, "asymmetry": 0.0, "Vzz_axis": "along c", "isotope": "67Zn", "quadrupole_coupling_size_MHz": 1.57, "highest_NQR_line_MHz": 0.472}}}, "structure": {"cell": {"a": 4.305, "c": 6.113}, "sites": [["Hf", "1a", 0, 0, 0], ["Rh", "4i", 0, 0.5, 0.2602], ["Zn", "1b", 0, 0, 0.5], ["Zn", "1c", 0.5, 0.5, 0], ["Zn", "1d", 0.5, 0.5, 0.5]], "relaxed_in": "r²SCAN", "starting_structure": "a calculated one from the Open Quantum Materials Database"}, "ground_state": {"method": "r²SCAN", "program": "dft", "energy_above_hull_meV_per_atom": 0, "magnetic_order": "none"}, "notes_on_the_results": {"notes": ["In 10²¹ V/m², Vzz comes out as +0.07 (asymmetry 0.00) at Hf. That isn't given as a value, since it changes much with the k-points.", "At Zn1, a coarser mesh of k-points changes the gradient by 8%.", "At Rh, a coarser mesh of k-points may change the gradient by up to a quarter, or by 0.04 × 10²¹ V/m² where it is small."]}, "run_times": {"this_property": ["r²SCAN single point with electric field gradients (8 atoms, 3,528 k-points): 17 s on 16 vCPUs (AMD EPYC).", "r²SCAN single point with electric field gradients (8 atoms, 1,694 k-points): 32 s on 4 vCPUs (AMD EPYC).", "Together these used 6.7 vCPU-minutes."]}}